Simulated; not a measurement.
{"formula": "La2CuIrO6", "space_group": "P-1", "property": "plasma frequency and Fermi velocity", "method": {"name": "r²SCAN+U (U = 3 eV on Cu)", "program": "The DFT code and BoltzTraP2 26.3.1", "known_error": "In our tests on 28 metals, its plasma frequencies missed the measured ones by 13% in the median and were mostly too high, most of all in the magnets Fe and FeSn, at 1.7 and 2.6 times the measured."}, "notes": ["BoltzTraP2 interpolated the bands from 1090 irreducible k-points. The sums over the Fermi surface are at 300 K, without spin–orbit coupling. The plasma frequency is Drude's, unscreened. All electrons are taken to have one mean free path λ, which isn't calculated. Correlations that make electrons heavier are left out.", "These figures depend on the U, and this method can leave a real Mott insulator metallic.", "These are the figures of the magnetic order that is given, and can change much with that order.", "The remaining notes are on the crystal's structure and ground state.", "The ground state's two gaps alone don't show whether spin–orbit coupling has inverted the bands.", "The magnetic orders were compared without spin–orbit coupling, which is strong on Ir, and can change which is lowest.", "r²SCAN+U can choose the wrong magnetic order, or give one to a crystal that really has none."], "caution": "Some of these results are doubtful; see the notes after them.", "structure": {"cell": {"a": 5.557, "b": 5.997, "c": 7.627, "alpha": 90.16, "beta": 89.57, "gamma": 93.97}, "sites": [["La", "2i", 0.0124, 0.4334, 0.25], ["La", "2i", 0.4774, 0.9367, 0.2495], ["Cu", "1a", 0, 0, 0], ["Cu", "1h", 0.5, 0.5, 0.5], ["Ir", "1b", 0, 0, 0.5], ["Ir", "1e", 0.5, 0.5, 0], ["O", "2i", 0.0924, 0.973, 0.75], ["O", "2i", 0.1749, 0.7164, 0.4505], ["O", "2i", 0.2161, 0.6853, 0.0421], ["O", "2i", 0.3022, 0.1958, 0.4532], ["O", "2i", 0.3094, 0.2004, 0.0466], ["O", "2i", 0.4092, 0.466, 0.7491]], "relaxed_in": "r²SCAN+U (U = 3 eV on Cu)", "starting_structure": "a calculated one from the Open Quantum Materials Database"}, "values": {"plasma_frequency_eV": 0.26, "rms_fermi_velocity_1e5_m_per_s": 0.91, "resistivity_times_mean_free_path_1e-16_ohm_m2": 705, "lowest_plasma_frequency_eV": 0.2, "highest_plasma_frequency_eV": 0.34, "resistivity_times_mean_free_path_along_best_axis_1e-16_ohm_m2": 469, "resistivity_times_mean_free_path_along_worst_axis_1e-16_ohm_m2": null, "spin_polarisation_of_current_percent": -100}, "ground_state": {"method": "r²SCAN+U", "program": "dft", "energy_above_hull_meV_per_atom": 22, "magnetic_order": "ferromagnetic", "kind_of_order_is_decided_in_this_method": false}, "notes_on_the_results": {"notes": ["The plasma frequency is 0.34 eV at 6° from the normal to the ab plane, 0.24 at 19° from [110] and 0.20 at 22° from a, with a root mean square of 0.26.", "The resistivity times λ is 469 × 10⁻¹⁶ Ω m² at 5° from the normal to the ab plane, 820 at 19° from [110] and 1100 at 23° from a, with a harmonic mean of 705. A product of over 999 isn't given as a value, since it is only rough, and the k-mesh's noise can make it far too low.", "The mean plasma frequency is 0.00 eV for the majority spin and 0.26 eV for the minority spin, which add in squares. In these sums the two spins have 0.00 and 0.04 states per eV and atom. With one relaxation time, the current's spin polarisation is 100%, in favour of the minority spin.", "A plasma frequency under 0.2 eV may be mostly the k-mesh's noise.", "In this method it has few carriers, whose number rests on a slight overlap of the bands, so these figures are only rough.", "The remaining notes are on the crystal's structure and ground state.", "The magnetic order is undecided, since the lowest states are too close to rank with confidence.", "The crystal comes out as a metal with its U, which suits insulators: a U favours moments, and an order of charges or orbitals that would open a gap can be missed."]}, "run_times": {"this_property": ["r²SCAN+U single point with band energies, 7 runs (20 atoms, 480 k-points, spin-polarised): from 97 s (bands at 146 k-points) to 2.6 min (bands at 320 k-points) on 16 vCPUs (AMD EPYC), summing to 15 min.", "BoltzTraP2, band interpolation and Boltzmann transport, 3 runs (20 atoms, 8 bands): from 3 s (146 irreducible k-points) to 5 s (1,090 irreducible k-points) on 4 vCPUs (AMD EPYC), summing to 11 s.", "Together these used 3.9 vCPU-hours."]}}